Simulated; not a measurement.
{"formula": "HfTiNi4Al2", "space_group": "P4/mmm", "property": "relaxed structure and formation energy", "method": {"name": "r²SCAN", "program": "dft", "known_error": "On alloys and other crystals with few anions or none in our tests, it missed measured formation enthalpies by 0.05 eV per atom and volumes by 1.5% on average. Its competing phases and elements may have used any of our builds. Put on one zero, their energies agreed within 0.13 meV per atom in nine of ten, but about one magnetic run in fifty ended in another state."}, "notes": ["A learned potential took the relaxation's first steps, and DFT finished it. No distortion of lower symmetry was looked for, except any that an order of spins or orbitals brings, so the crystal may be unstable against one.", "The values with spin–orbit coupling rest on a further run, with no atom moved. All the others leave it out.", "The hull is built from a list of measured and predicted phases of these elements, in the same method. Most of those were relaxed by a learned potential and then loosely by DFT, which in a few left the potential's cell as it was.", "In our tests the cohesive energies of 22 transition metals missed by 0.4 eV per atom on average, and a compound carries its elements' errors in proportion.", "The states at the Fermi level are averaged over about 0.1 eV.", "A label such as Al1 counts that element's sites, in the structure's order.", "Our list of phases has no other structure of this formula, so none was compared."], "values": {"formation_energy_eV_per_atom": -0.634, "energy_above_hull_meV_per_atom": 10, "cohesive_energy_eV_per_atom": 5.24, "band_gap_eV": 0.0, "states_at_fermi_level_per_eV_per_atom": 0.69, "unenhanced_sommerfeld_coefficient_mJ_per_K2_per_mol_of_atoms": 1.62, "density_g_per_cm3": 8.13, "volume_Å3_per_atom": 13.15, "magnetic_order": "none", "formation_energy_with_spin_orbit_eV_per_atom": -0.636, "band_gap_with_spin_orbit_eV": 0.0, "states_at_fermi_level_with_spin_orbit_per_eV_per_atom": 0.69, "dimensions_of_bonding": 3, "is_polar": false, "nearest_neighbours_Å": {"Ni–Al": 2.53, "Ti–Ni": 2.53, "Hf–Ni": 2.63}, "neighbours": {"Hf": "8 Ni at 2.63 Å and 6 Al (4 at 2.97 and 2 at 2.99 Å)", "Ti": "8 Ni at 2.53 Å and 6 Al (4 at 2.97 and 2 at 2.99 Å)", "Ni": "2 Ti at 2.53 Å, 4 Al (2 at 2.53 and 2 at 2.63 Å), 2 Hf at 2.63 Å and 5 Ni (1 at 2.81 and 4 at 2.97 Å)", "Al1": "8 Ni at 2.53 Å, 4 Ti at 2.97 Å and 2 Hf at 2.99 Å", "Al2": "8 Ni at 2.63 Å, 4 Hf at 2.97 Å and 2 Ti at 2.99 Å"}, "lowest_mixture_of_other_formulas": [{"formula": "Ni2HfAl", "space_group": "P6_3/mmc", "share_of_atoms": 0.5, "formation_energy_eV_per_atom": -0.653, "structure_is_from": "Alexandria"}, {"formula": "Ni2TiAl", "space_group": "Fm-3m", "share_of_atoms": 0.5, "formation_energy_eV_per_atom": -0.636, "structure_is_from": "the Materials Project"}], "energy_above_that_mixture_meV_per_atom": 10}, "structure": {"cell": {"a": 4.194, "c": 5.98}, "sites": [["Hf", "1a", 0, 0, 0], ["Ti", "1d", 0.5, 0.5, 0.5], ["Ni", "4i", 0, 0.5, 0.2647], ["Al", "1b", 0, 0, 0.5], ["Al", "1c", 0.5, 0.5, 0]], "relaxed_in": "r²SCAN", "before_relaxation": {"source": "a calculated one from the Open Quantum Materials Database", "space_group": "P4/mmm", "cell": {"a": 4.231, "c": 5.993}, "sites": [["Hf", "1a", 0, 0, 0], ["Ti", "1d", 0.5, 0.5, 0.5], ["Ni", "4i", 0, 0.5, 0.2631], ["Al", "1b", 0, 0, 0.5], ["Al", "1c", 0.5, 0.5, 0]]}}, "notes_on_the_results": {"notes": ["The formation energy is relative to hcp Hf, ω-Ti (lower in r²SCAN than its usual form), ferromagnetic fcc Ni and fcc Al.", "No lower state came from starting with parallel or opposed spins."]}, "run_times": {"relaxation_and_ground_state": ["The learned potential PET-OMat, first guess at the structure, which DFT may not use (8 atoms): 7 s on 4 vCPUs (AMD EPYC).", "r²SCAN single point, 17 runs: from 8 s (8 atoms, 294 k-points, light settings) to 32 s (16 atoms, 144 k-points, spin-polarised, light settings) on 4 vCPUs (AMD EPYC), summing to 4.2 min.", "r²SCAN relaxation (8 atoms, 392 k-points, 4 steps): 15 s on 4 vCPUs (AMD EPYC).", "r²SCAN single point with band energies (8 atoms, 400 k-points, bands at 207 k-points): 12 s on 4 vCPUs (AMD EPYC).", "r²SCAN single point with density of states (8 atoms, 245 k-points, 1,960-point k-mesh for the density of states): 15 s on 4 vCPUs (AMD EPYC).", "r²SCAN+SOC single point with density of states (8 atoms, 245 k-points, 1,960-point k-mesh for the density of states): 18 s on 16 vCPUs (AMD EPYC).", "Together these used 25 vCPU-minutes."]}}